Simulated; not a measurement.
{"formula": "Sm3Ti3O8Se2", "space_group": "P2_1/m", "property": "electric field gradients and quadrupole couplings", "method": {"name": "r²SCAN+U (U = 1.4 eV on Ti)", "program": "our DFT code", "known_error": "In our tests on 74 crystals, none a known magnet or with a U, 83 quadrupole couplings lay typically 10% from the measured ones, but small ones can be far off, and in four salts with nearly degenerate d orbitals Fe's Mössbauer splittings were mostly 1.6 to 3 times too large."}, "notes": ["The gradients are for atoms at rest. Vzz is the tensor's principal value of largest size. A coupling is the size of eQVzz/h, for the isotope's tabulated quadrupole moment Q (Stone, IAEA, INDC(NDS)-0833, 2021). A site's number counts its element's sites in the structure's order.", "The gradients are those of the magnetic state, whose order, uneven filling of the orbitals or slight distortion can give a site a gradient or an asymmetry that the structure's symmetry forbids. Where it makes a site's atoms differ, the largest is given. An NQR line leaves out the hyperfine field of that order, which would split it.", "Any hyperfine field from the 4f moments of Sm is left out.", "The remaining notes are on the crystal's structure and ground state.", "Sm is calculated as trivalent, with its 4f electrons held in the core, so their moment and levels are left out. Its PAW file is pslibrary's, regenerated with an added f projector that was set by agreement with VASP.", "Sm's empty 4f level may really lie below the conduction band, and narrow the gap.", "r²SCAN+U can choose the wrong magnetic order, or give one to a crystal that really has none.", "A U can give moments to a compound with one d electron that really has none, as it does the metal SrVO₃, and VO₂, whose ions really pair."], "caution": "Some of these results are doubtful; see the notes after them.", "structure": {"cell": {"a": 9.874, "b": 3.857, "c": 13.457, "beta": 111.08}, "sites": [["Sm", "2e", 0.0502, 0.25, 0.1624], ["Sm", "2e", 0.4113, 0.25, 0.5919], ["Sm", "2e", 0.5865, 0.25, 0.9165], ["Ti", "2e", 0.6831, 0.25, 0.2288], ["Ti", "2e", 0.8074, 0.25, 0.5977], ["Ti", "2e", 0.9465, 0.25, 0.4028], ["O", "2e", 0.0017, 0.25, 0.5718], ["O", "2e", 0.1771, 0.25, 0.4284], ["O", "2e", 0.3617, 0.25, 0.7644], ["O", "2e", 0.5559, 0.25, 0.0831], ["O", "2e", 0.6106, 0.25, 0.5306], ["O", "2e", 0.7381, 0.25, 0.3874], ["O", "2e", 0.8729, 0.25, 0.2432], ["O", "2e", 0.8803, 0.25, 0.74], ["Se", "2e", 0.1613, 0.25, 0.9825], ["Se", "2e", 0.3859, 0.25, 0.2524]], "relaxed_in": "r²SCAN+U (U = 1.4 eV on Ti)", "starting_structure": "a calculated one from the Materials Project"}, "values": {"sites": {"Sm1": {"Vzz_1e21_V_per_m2": null}, "Sm2": {"Vzz_1e21_V_per_m2": null}, "Sm3": {"Vzz_1e21_V_per_m2": null}, "Ti1": {"Vzz_1e21_V_per_m2": -4.66, "asymmetry": 0.81, "Vzz_axis": "towards a neighbouring O", "isotope": "49Ti", "quadrupole_coupling_size_MHz": 27.8, "highest_NQR_line_MHz": 5.54}, "Ti2": {"Vzz_1e21_V_per_m2": -5.94, "asymmetry": 0.88, "Vzz_axis": "towards a neighbouring O", "isotope": "49Ti", "quadrupole_coupling_size_MHz": 35.5, "highest_NQR_line_MHz": 6.97}, "Ti3": {"Vzz_1e21_V_per_m2": 6.82, "asymmetry": 0.06, "Vzz_axis": "along b", "isotope": "49Ti", "quadrupole_coupling_size_MHz": 40.7, "highest_NQR_line_MHz": 8.73}, "O1": {"Vzz_1e21_V_per_m2": -1.6, "asymmetry": 0.13, "isotope": "17O", "quadrupole_coupling_size_MHz": 0.989, "highest_NQR_line_MHz": 0.296}, "O2": {"Vzz_1e21_V_per_m2": -2.72, "asymmetry": 0.79, "isotope": "17O", "quadrupole_coupling_size_MHz": 1.68, "highest_NQR_line_MHz": 0.461}, "O3": {"Vzz_1e21_V_per_m2": 3.24, "asymmetry": 0.05, "isotope": "17O", "quadrupole_coupling_size_MHz": 2.01, "highest_NQR_line_MHz": 0.602}, "O4": {"Vzz_1e21_V_per_m2": 0.89, "asymmetry": 0.97, "isotope": "17O", "quadrupole_coupling_size_MHz": 0.552, "highest_NQR_line_MHz": 0.147}, "O5": {"Vzz_1e21_V_per_m2": -0.78, "asymmetry": 0.37, "isotope": "17O", "quadrupole_coupling_size_MHz": 0.486, "highest_NQR_line_MHz": 0.142}, "O6": {"Vzz_1e21_V_per_m2": 1.28, "asymmetry": 0.12, "isotope": "17O", "quadrupole_coupling_size_MHz": 0.79, "highest_NQR_line_MHz": 0.237}, "O7": {"Vzz_1e21_V_per_m2": -0.93, "asymmetry": 0.73, "isotope": "17O", "quadrupole_coupling_size_MHz": 0.576, "highest_NQR_line_MHz": 0.159}, "O8": {"Vzz_1e21_V_per_m2": -2.19, "asymmetry": 0.76, "isotope": "17O", "quadrupole_coupling_size_MHz": 1.36, "highest_NQR_line_MHz": 0.374}, "Se1": {"Vzz_1e21_V_per_m2": -3.6, "asymmetry": 0.09}, "Se2": {"Vzz_1e21_V_per_m2": 3.14, "asymmetry": 0.69}}}, "ground_state": {"method": "r²SCAN+U", "program": "our DFT code", "energy_above_hull_meV_per_atom": 0, "magnetic_order_without_4f_moments": "antiferromagnetic"}, "notes_on_the_results": {"notes": ["In 10²¹ V/m², Vzz comes out as +6.69 (asymmetry 0.98) at Sm1, +7.74 (asymmetry 0.45) at Sm2 and +5.95 (asymmetry 0.07) at Sm3. That isn't given as a value, since the 4f electrons are frozen as a round shell, which leaves out their own gradient.", "Where the asymmetry is near 1, Vzz's sign and axis say little.", "The remaining notes are on the crystal's structure and ground state.", "The electrons with a U may settle in several states, and this is the lowest that a search found in this cell."]}, "run_times": {"this_property": ["Our DFT code, r²SCAN+U single point with electric field gradients (32 atoms, 80 k-points, spin-polarised): 3.8 min on 16 vCPUs (Intel Xeon)."]}}